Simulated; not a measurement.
{"formula": "Cu2ZnSnS4", "space_group": "I-4", "property": "an insulator's optical gap, which is its quasiparticle gap less the exciton's binding", "method": {"name": "G₀W₀ with the Wannier–Mott model, starting from the crystal as relaxed in r²SCAN", "program": "dft", "as_run": ["Optical gap by G₀W₀, with the Wannier–Mott model in place of the Bethe–Salpeter equation, in the DFT code, from r²SCAN's states on its structure from r²SCAN. Spin–orbit coupling, phonons and the ions' screening are left out."], "by_quantity": ["optical gap: G₀W₀ and the Wannier–Mott model, for the lowest exciton, which may be dark or indirect; with the binding by the Wannier–Mott model"], "in_general": "The lowest singlet exciton's binding energy is taken off G₀W₀'s gap from r²SCAN. Spin–orbit coupling, phonons and the ions' screening are left out. The result missed 45 measured optical gaps above 3 eV by 0.4 eV on average, against HSE06's 0.8. It averaged 0.3 eV too low above 5 eV. Those tests extrapolated the basis, where this calculation takes the DFT code's correction for it, and their errors needn't hold where compact d or f levels form a band edge. The DFT code calculates the quasiparticle levels and solves the equation. Our own scripts extrapolate both in k-points, apply the DFT code's correction for the incomplete basis, subtract the binding from the gap, and use the Wannier–Mott formula for an exciton that is too wide.", "caveats": ["No parameter was fitted to measurement, but r²SCAN is G₀W₀'s usual start here because it came nearest to measured gaps in tests, which may have included this crystal."]}, "notes": ["Optical gap by G₀W₀, with the Wannier–Mott model in place of the Bethe–Salpeter equation, in the DFT code, from r²SCAN's states on its structure from r²SCAN. Spin–orbit coupling, phonons and the ions' screening are left out."], "caution": "Some of these results are doubtful; see the notes after them.", "values": {"optical_gap_by_G₀W₀_and_the_Wannier–Mott_model_in_eV": "1.17 (with the binding by the Wannier–Mott model)", "energy_of_the_lowest_direct_exciton_by_G₀W₀_and_the_Wannier–Mott_model_in_eV": 1.17, "excess_of_the_least_direct_gap_over_the_band_gap_by_G₀W₀_before_the_exciton_in_eV": 0, "binding_energy_of_the_exciton_that_the_optical_gap_counts_in_eV": "0.01 (by the Wannier–Mott model)", "band_gap_by_G₀W₀_before_the_exciton_in_eV": 1.18, "is_found_to_have_a_dark_or_weak_lowest_exciton_with_no_bright_line_within_0.4_eV_(counted_as_no_if_its_brightness_isn't_calculated)": false}, "structure": {"cell": {"a": 5.414, "c": 10.823}, "sites": [["Cu", "2a", 0, 0, 0], ["Cu", "2c", 0, 0.5, 0.25], ["Zn", "2b", 0, 0, 0.5], ["Sn", "2d", 0, 0.5, 0.75], ["S", "8g", 0.2422, 0.2642, 0.3791]], "relaxed_in": "r²SCAN", "starting_structure": "a measured one from the Crystallography Open Database"}, "notes_on_the_results": {"notes": ["Band gap by G₀W₀: 1.18 eV, direct, at Γ.", "The bands' curvature at r²SCAN's least direct gap suggests an exciton with a radius of 60 Å, too wide for the equation's k-meshes, so the equation wasn't tried. The Wannier–Mott model stands in, with r²SCAN's masses and an electronic permittivity of 9.30 by perturbation theory. It gives a binding energy of 0.01 eV. The exciton's brightness isn't calculated.", "Optical gap: 1.17 eV, with a numerical error of about 0.25 eV. That error's share from the basis isn't measured for this crystal, but is taken as 40% of G₀W₀'s correction for it, and at least 0.25 eV.", "The compact d levels of Cu and Zn converge very slowly with the basis in GW, so where they form a band edge, the gap rests on the DFT code's correction for that basis, and may be off by a few tenths of an eV. But its accuracy isn't established for Zn, where the error may be larger. Spin–orbit coupling changes r²SCAN's gap by under 0.02 eV, which isn't included."], "on_the_method": {"caveats": ["The bands' curvature at r²SCAN's least direct gap suggests an exciton with a radius of 60 Å, too wide for the equation's k-meshes, so the equation wasn't tried. The Wannier–Mott model stands in, with r²SCAN's masses and an electronic permittivity of 9.30 by perturbation theory. It gives a binding energy of 0.01 eV.", "The compact d levels of Cu and Zn converge very slowly with the basis in GW, so where they form a band edge, the gap rests on the DFT code's correction for that basis, and may be off by a few tenths of an eV. But its accuracy isn't established for Zn, where the error may be larger."], "uncertainty_of_the_calculation": {"optical gap": "0.25 eV"}}}, "run_times": {"this_calculation": ["G₀W₀@r²SCAN quasiparticle energies with their ground state (8 atoms, 32 k-points, 404 bands, 100 eV screening cutoff): 52 s on 4 vCPUs (AMD EPYC).", "G₀W₀@r²SCAN quasiparticle energies with their ground state (8 atoms, 75 k-points, 404 bands, 100 eV screening cutoff): 19 s on 16 vCPUs (AMD EPYC).", "G₀W₀@r²SCAN quasiparticle energies with their ground state (8 atoms, 6×6×6 k-mesh, 404 bands, 100 eV screening cutoff): 62 s on 60 vCPUs (Intel Xeon).", "r²SCAN single point with band energies, 3 runs (8 atoms): from 7 s (128 k-points, bands at 12 k-points) to 17 s (128 k-points, bands at 31 k-points) on 4 vCPUs (AMD EPYC), summing to 37 s.", "G₀W₀@r²SCAN quasiparticle energies without the basis correction, with their ground state (8 atoms, 6×6×6 k-mesh, 404 bands, 100 eV screening cutoff): 4.8 min on 16 vCPUs (Intel Xeon).", "G₀W₀@r²SCAN quasiparticle energies with the basis correction, with their ground state (8 atoms, 6×6×6 k-mesh, 255 bands, 100 eV screening cutoff): 4.6 min on 16 vCPUs (Intel Xeon).", "r²SCAN DFPT permittivity and Born charges with their ground state (8 atoms, 600 k-points, 3,960-point k-mesh for the field's response in a reduced basis, 7,128-point k-mesh for the sum of the electric susceptibility): 11 min on 32 vCPUs (AMD EPYC).", "r²SCAN+SOC single point with band energies (8 atoms, 5×5×5 k-mesh, with a search for the band edges over many further k-points): 13 s on 16 vCPUs (Intel Xeon).", "Together these used 9.7 vCPU-hours."]}}